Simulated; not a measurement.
{"formula": "Pd3In", "space_group": "Pm-3m", "property": "phonon spectrum", "method": {"name": "harmonic phonons by finite displacements in r²SCAN", "program": "The DFT code for the forces and phonopy 4.13 for the interpolation, with our own scripts for the force constants and sums", "known_error": "In our tests on crystals that r²SCAN makes metals without moments, the entropy at 298 K was typically 2% from the measured one and at worst 13% too low (13 crystals), the highest optical frequency at Γ, without any longitudinal shift, typically 4% and at worst 14% (14), and the zone's boundary wasn't tested."}, "notes": ["The force constants are from frozen waves at 5 distinct wavevectors, on a superlattice that is at least 11 Å across.", "The electrons are smeared by 0.15 eV, which weakens any anomaly that comes from the Fermi surface.", "The sums over the modes are given whether or not the crystal survives to each temperature, and leave out anharmonicity, thermal expansion and the electrons' part.", "The k-points can move a metal's low modes far: in our tests a denser mesh raised one by half in one metal, and made a large imaginary one real in another.", "An instability that the Fermi surface causes between the calculated wavevectors could be missed, as could a weak one to a uniform strain.", "The Debye temperature is that of a Debye spectrum with the same mean frequency, and can lie far from the usual one, which rests on the sound waves.", "The dispersion's lines are in the reciprocal axes of the conventional cell, and run from Γ up to the wave that doubles the primitive cell. A point with * is interpolated, which is least sure for the lowest branches, and can make a real mode imaginary.", "The remaining notes are on the crystal's structure and ground state.", "A real form can lie above another if it is made at high pressure or temperature. DFT can also misrank two forms, as r²SCAN puts rutile above anatase, and hcp Co above bcc."], "caution": "The crystal's structure or ground state is in some doubt; see the notes after the results.", "structure": {"cell": {"a": 3.999}, "sites": [["Pd", "3c", 0, 0.5, 0.5], ["In", "1a", 0, 0, 0]], "relaxed_in": "r²SCAN", "starting_structure": "a calculated one from the Materials Project"}, "values": {"has_imaginary_modes": false, "highest_frequency_cm-1": 206, "optical_frequencies_at_gamma_cm-1": [119, 119, 119, 125, 125, 125, 196, 196, 196], "frequencies_at_zone_boundary_cm-1": {"M": [59, 86, 86, 95, 126, 126, 129, 139, 166, 166, 177, 178], "R": [61, 61, 61, 85, 85, 85, 93, 93, 200, 200, 200, 206], "X": [85, 85, 91, 91, 122, 133, 139, 150, 153, 153, 171, 171]}, "dispersion_cm-1": {"(ζ, 0, 0)": {"ζ = 0": [0, 0, 0, 119, 119, 119, 125, 125, 125, 196, 196, 196], "ζ = 1/8*": [25, 25, 42, 119, 119, 121, 124, 126, 126, 192, 193, 193], "ζ = 1/4*": [48, 48, 81, 113, 113, 123, 127, 134, 134, 183, 187, 187], "ζ = 3/8*": [69, 69, 103, 103, 115, 122, 132, 146, 146, 167, 177, 177], "ζ = 1/2": [85, 85, 91, 91, 122, 133, 139, 150, 153, 153, 171, 171]}, "(ζ, ζ, 0)": {"ζ = 0": [0, 0, 0, 119, 119, 119, 125, 125, 125, 196, 196, 196], "ζ = 1/8*": [23, 35, 64, 118, 121, 121, 121, 125, 133, 190, 191, 191], "ζ = 1/4*": [45, 69, 107, 111, 115, 120, 126, 126, 154, 177, 178, 182], "ζ = 3/8*": [60, 87, 98, 101, 105, 126, 131, 153, 157, 168, 171, 178], "ζ = 1/2": [59, 86, 86, 95, 126, 126, 129, 139, 166, 166, 177, 178]}, "(ζ, ζ, ζ)": {"ζ = 0": [0, 0, 0, 119, 119, 119, 125, 125, 125, 196, 196, 196], "ζ = 1/8*": [33, 33, 80, 117, 117, 117, 129, 131, 131, 188, 188, 190], "ζ = 1/4": [58, 58, 97, 106, 106, 131, 132, 132, 145, 180, 180, 187], "ζ = 3/8*": [68, 68, 73, 91, 91, 104, 105, 105, 187, 193, 193, 199], "ζ = 1/2": [61, 61, 61, 85, 85, 85, 93, 93, 200, 200, 200, 206]}}, "density_of_states": {"bin_width_cm-1": 20, "percent_of_modes": [0, 1, 3, 10, 15, 20, 13, 9, 15, 13, 0]}, "mean_frequency_cm-1": 126, "mean_frequency_by_element_cm-1": {"Pd": 127, "In": 123}, "debye_temperature_of_the_mean_frequency_K": 242, "widest_gap_cm-1": 0, "zero_point_energy_meV_per_atom": 23.4, "vibrational_free_energy_meV_per_atom": {"50 K": 23, "100 K": 17, "200 K": -6, "298 K": -42, "600 K": -195, "1000 K": -458}, "vibrational_entropy_J_per_K_mol_atoms": {"50 K": 4.9, "100 K": 15.1, "200 K": 29.9, "298 K": 39.4, "600 K": 56.5, "1000 K": 69.2}, "isochoric_heat_capacity_J_per_K_mol_atoms": {"50 K": 10.1, "100 K": 18.9, "200 K": 23.2, "298 K": 24.1, "600 K": 24.7, "1000 K": 24.9}, "isochoric_specific_heat_at_298_K_J_per_g_K": 0.222, "mean_on_site_force_constant_N_per_m": {"Pd": 112, "In": 112}, "rms_displacement_along_one_axis_at_298_K_Å": {"Pd": 0.085, "In": 0.081}, "rms_displacement_along_one_axis_at_0_K_Å": {"Pd": 0.038, "In": 0.037}}, "ground_state": {"method": "r²SCAN", "program": "dft", "energy_above_hull_meV_per_atom": 30, "magnetic_order": "none"}, "notes_on_the_results": {"notes": ["The zone's boundary is listed only where a wave doubles the cell. The softest mode there has 100% of its kinetic energy on Pd. Pd moves furthest.", "The spectrum has no gap wider than 6 cm⁻¹.", "The remaining notes are on the crystal's structure and ground state.", "The crystal lies 30 meV per atom above another structure of this formula, one from the Materials Project in space group I4/mmm."]}, "run_times": {"this_property": ["r²SCAN single point (4 atoms, 2,000 k-points): 13 s on 4 vCPUs (Intel Xeon).", "r²SCAN single point, 8 runs: from 13 s (4 atoms, 2,000 k-points) to 90 s (8 atoms, 10×10×10 k-mesh) on 16 vCPUs, summing to 6.1 min.", "phonopy, phonon spectrum and thermal properties from given force constants (4 atoms): 2 s on 4 vCPUs (Intel Xeon).", "phonopy, phonon density of states from given force constants (4 atoms): 1 s on 4 vCPUs (Intel Xeon).", "phonopy, phonon dispersion from given force constants (4 atoms): 1 s on 4 vCPUs (Intel Xeon).", "Together these used 98 vCPU-minutes."]}}